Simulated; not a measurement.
{"formula": "AlN", "space_group": "F-43m", "property": "relaxed structure and ground state", "method": {"name": "PBE+D3", "program": "dft", "in_general": "The crystal is relaxed with density functional theory in a plane-wave PAW code, using PBE+D3, with spin. That is PBE, a GGA functional, with the D3(BJ) correction for dispersion forces. DFT starts from a learned potential's guess (PET-MAD or PET-OMat) where that lies near the starting structure, and from the starting structure too where the guess goes far. A few collinear magnetic orders are tried wherever a moment survives, and the relaxation keeps the starting symmetry unless such an order lowers it. All this is at 0 K, for perfectly ordered crystals, without zero-point energy, spin–orbit coupling or a Hubbard U."}, "structure": {"cell": {"a": 4.372}, "sites": [["Al", "4a", 0, 0, 0], ["N", "4c", 0.25, 0.25, 0.25]], "relaxed_in": "PBE+D3", "starting_structure": "a calculated one from the Materials Cloud three-dimensional crystals database, as copied in the data set Massive Atomic Diversity", "before_relaxation": {"space_group": "F-43m", "cell": {"a": 4.378}, "sites": [["Al", "4a", 0, 0, 0], ["N", "4c", 0.25, 0.25, 0.25]]}}, "values": {"volume_Å3_per_atom": 10.45, "density_g_per_cm3": 3.26, "formation_energy_eV_per_atom": -1.439, "band_gap_eV": 3.32, "least_direct_gap_eV": 4.16, "magnetic_order": "none"}, "notes_on_the_results": {"notes": ["Relaxed AlN: space group F-43m, 2 atoms in the primitive cell, 10.45 Å³ per atom, 3.26 g/cm³", "Neighbours: Al has 4 N at 1.89 Å [AlN₄ tetrahedron]. N has 4 Al at 1.89 Å. The shortest Al–Al distance is 3.09 Å.", "Formation energy: −1.439 eV per atom, from fcc Al (space group Fm-3m) and N₂ molecules.", "Magnetism: no moments survive from a start with parallel spins.", "Band gap (PBE+D3): 3.32 eV, indirect, from Γ to X. The least direct gap is 4.16 eV, at Γ."]}, "run_times": {"this_calculation": ["PBE+D3 single point, 2 runs (2 atoms): 1 s (432 k-points, spin-polarised) and 1 s (12×12×12 k-mesh) on 4 vCPUs.", "PBE+D3 relaxation (2 atoms, 432 k-points, 4 steps): 1 s on 4 vCPUs (Intel Xeon).", "PBE+D3 single point with band energies, 3 runs (2 atoms, 432 k-points): from 1 s (bands at 96 k-points) to 1 s (bands at 6 k-points) on 4 vCPUs (AMD EPYC), summing to 3 s.", "s-dftd3, D3 dispersion energies at several volumes (2 atoms): 1 s on 4 vCPUs (Intel Xeon).", "Together these used 28 vCPU-seconds."]}}